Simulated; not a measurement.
{"formula": "PdGa2Al", "space_group": "Cmcm", "property": "electric field gradients and quadrupole couplings", "method": {"name": "r²SCAN", "program": "our DFT code", "known_error": "In our tests on 74 crystals, 83 quadrupole couplings of various elements lay typically 10% from the measured ones, and within 25% four times in five, though small ones can be far off."}, "notes": ["The gradients are for atoms at rest. Vzz is the tensor's principal value of largest size. A coupling is the size of eQVzz/h, for the isotope's tabulated quadrupole moment Q (Stone, IAEA, INDC(NDS)-0833, 2021).", "The gradient at Pd is what is left of large parts that cancel. In our repeats of gradients over 0.3 × 10²¹ V/m² that passed our other checks, our DFT code's and VASP's sizes differed by over a quarter at 3 of 36 sites of Pd and 12 of 55 of Pt."], "caution": "Some of these results are doubtful; see the notes after them.", "structure": {"cell": {"a": 3.723, "b": 8.756, "c": 8}, "sites": [["Pd", "4c", 0, 0.2113, 0.25], ["Ga", "8f", 0, 0.3613, 0.538], ["Al", "4c", 0, 0.9225, 0.25]], "relaxed_in": "r²SCAN", "starting_structure": "a calculated one from the Alexandria database"}, "values": {"sites": {"Pd": {"Vzz_1e21_V_per_m2": 4.18, "asymmetry": 0.03, "isotope": "105Pd", "quadrupole_coupling_size_MHz": 66.8, "highest_NQR_line_MHz": 20.0}, "Ga": {"Vzz_1e21_V_per_m2": 1.55, "asymmetry": 0.52, "isotope": "69Ga", "quadrupole_coupling_size_MHz": 6.42, "highest_NQR_line_MHz": 3.35}, "Al": {"Vzz_1e21_V_per_m2": 3.48, "asymmetry": 0.99, "isotope": "27Al", "quadrupole_coupling_size_MHz": 12.4, "highest_NQR_line_MHz": 3.27}}}, "ground_state": {"method": "r²SCAN", "program": "our DFT code", "energy_above_hull_meV_per_atom": 106, "magnetic_order": "none"}, "notes_on_the_results": {"notes": ["By Löwdin's projections, Al's p orbital along the axis of Vzz holds 0.45 electrons, and the two across it 0.66 each on average. These counts move charge from anions to cations, so they compare only between sites with like neighbours, and to about 0.03 electron. In our tests such counts followed large changes of a gradient, but not always those of about 10%.", "At Pd and Ga, a coarser mesh of k-points may change the gradient by up to a quarter, or by 0.04 × 10²¹ V/m² where it is small.", "Where the asymmetry is near 1, Vzz's sign and axis say little."]}, "run_times": {"this_property": ["Our DFT code, r²SCAN single point with electric field gradients, 2 runs (8 atoms): 12 s (1,512 k-points) and 18 s (3,456 k-points) on 16 vCPUs (AMD EPYC).", "Our DFT code, r²SCAN single point (8 atoms, 800 k-points): 35 s on 4 vCPUs (AMD EPYC).", "Together these used 10 vCPU-minutes."]}}